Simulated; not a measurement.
{"formula": "Bi3O5", "space_group": "P-1", "property": "orbital make-up of the electronic states", "method": {"name": "r²SCAN, with Löwdin's projections of the states", "program": "our DFT code", "known_error": "In our tests on 61 crystals, our DFT code and VASP agreed within 0.05 eV on a centre and 1 point on a share nine times in ten, but another choice of orbitals often changes a share by 10 to 60% of itself, and typically moves a centre by 0.1 eV, or by 0.3 for an early metal's d and 0.7 for a metal's p."}, "notes": ["Our DFT code projects the states on free atoms' orbitals, made orthogonal by Löwdin's method, and our own script averages over energy, so counts and shares are approximate.", "A shell's centre is the mean energy of the middle 80% of its filled states, over all its element's atoms, and its marks are the means around their 10% and 90% points. Its count includes its share of the bonds, so a formally empty shell has one too.", "What a shell has below the lowest energy that is counted, as in the 2s bands of N, O and F, is left out, so its count can be short.", "Energies are from the valence-band top, and states are counted down to −12 eV, or −17 for Bi 6s. A shell may have gaps between its marks, so its centre is a mean and needn't be a level. Weight in a distant band can pull a mark far out, and the centre too.", "The shares of the highest filled and the lowest empty state are means over any states that are degenerate with them. Those within 0.3 eV can differ, since a flatter band nearby can outweigh that state.", "The rest of the states lies in shells that aren't named, such as most elements' outer s, or in no orbital, as between the atoms.", "These states are calculated without spin–orbit coupling, which would split Bi 6p.", "The remaining notes are on the crystal's structure and ground state.", "The gap in r²SCAN is typically 20 to 30% too narrow, by our tests."], "structure": {"cell": {"a": 5.748, "b": 6.689, "c": 8.087, "alpha": 69.87, "beta": 89.49, "gamma": 67.78}, "sites": [["Bi", "1a", 0, 0, 0], ["Bi", "1b", 0, 0, 0.5], ["Bi", "2i", 0.2915, 0.4031, 0.1604], ["Bi", "2i", 0.3288, 0.3581, 0.6457], ["O", "2i", 0.0712, 0.3017, 0.9735], ["O", "2i", 0.096, 0.3402, 0.3839], ["O", "2i", 0.1451, -0.0024, 0.768], ["O", "2i", 0.3573, 0.7228, 0.1444], ["O", "2i", 0.3922, 0.6845, 0.5502]], "relaxed_in": "r²SCAN", "starting_structure": "a calculated one from the Alexandria database"}, "values": {"filled_shells": {"Bi 6s": {"electrons_per_atom": 1.6, "centre_eV": -8.74, "lower_mark_eV": -10.5, "upper_mark_eV": -1.3}, "Bi 6p": {"electrons_per_atom": 1.3, "centre_eV": -4.01, "lower_mark_eV": -5.3, "upper_mark_eV": -2.0}, "O 2p": {"electrons_per_atom": 5.0, "centre_eV": -2.8, "lower_mark_eV": -6.0, "upper_mark_eV": -1.0}}, "shares_within_0.3_eV_of_the_valence_band_top_percent": {"O 2p": 76, "Bi 6s": 18, "Bi 6p": 3, "the rest": 3}, "shares_within_0.3_eV_of_the_conduction_band_bottom_percent": {"O 2p": 46, "Bi 6s": 25, "Bi 6p": 20, "the rest": 9}, "shares_of_the_highest_filled_state_percent": {"O 2p": 78, "Bi 6s": 18, "Bi 6p": 2, "the rest": 2}, "shares_of_the_lowest_empty_state_percent": {"O 2p": 42, "Bi 6p": 25, "Bi 6s": 23, "the rest": 10}}, "ground_state": {"method": "r²SCAN", "program": "our DFT code", "energy_above_hull_meV_per_atom": 64, "magnetic_order": "none"}, "run_times": {"this_property": ["Our DFT code, r²SCAN single point with density of states (16 atoms, 100 k-points, 880-point k-mesh for the density of states): 58 s on 16 vCPUs (AMD EPYC)."]}}